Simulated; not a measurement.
{"formula": "Ac2NiSnO6", "space_group": "P2_1/c", "property": "Mössbauer parameters", "of": {"nucleus": "119Sn"}, "method": {"name": "r²SCAN", "program": "dft", "known_error": "In our tests its isomer shifts missed 27 measured ones by 0.12 mm/s on average, and its splittings were typically a quarter off, and too large for tin(II)."}, "notes": ["The parameters are for atoms at rest. Velocities are for the γ ray of 23.87 keV. They are calculated without the U, on the structure and in the magnetic order that r²SCAN+U gave. The splitting has the sign of eQVzz, for the excited level's tabulated quadrupole moment Q of −132 mb (Stone, IAEA, INDC(NDS)-0833, 2021).", "The hyperfine field rests on the calculated magnetic order, leaves out its orbital and dipolar parts, and isn't given as a value. At Sb in Pd₂MnSb it was 15% too large (Phys. Rev. C 13, OSTI 7362589).", "The isomer shift is against CaSnO₃ or SnO₂, from the density at the nucleus by a straight line that is fitted to the measured shifts of 27 sites. How well it ranks similar crystals hasn't been tested.", "Spin–orbit coupling is left out, which can move the gradients at and beside Sn. In our tests it moved some heavy elements' by next to nothing, and Bi's in Bi₂Se₃ by over half.", "The gradients are those of the magnetic state, whose order, uneven filling of the orbitals or slight distortion can give a site a gradient or an asymmetry that the structure's symmetry forbids.", "A range runs over a site's atoms, which the magnetic state makes differ.", "The remaining notes are on the crystal's structure and ground state.", "In our tests on oxides of divalent Mn or Ni, the gap in r²SCAN with a U was mostly too narrow, by up to 1.8 eV.", "r²SCAN+U can choose the wrong magnetic order, or give one to a crystal that really has none."], "structure": {"cell": {"a": 5.771, "b": 5.753, "c": 9.963, "beta": 125.31}, "sites": [["Ni", "2a", 0, 0, 0], ["Ac", "4e", 0.2434, 0.0255, 0.7494], ["Sn", "2d", 0.5, 0, 0.5], ["O", "4e", 0.1855, 0.2202, 0.4615], ["O", "4e", 0.2417, 0.7229, 0.461], ["O", "4e", 0.3237, 0.0131, 0.252]], "relaxed_in": "r²SCAN+U (U = 2.4 eV on Ni)", "starting_structure": "a calculated one from the Alexandria database"}, "values": {"sites": {"Sn": {"isomer_shift_mm_per_s": 0.19, "quadrupole_splitting_mm_per_s": -0.08, "Vzz_1e21_V_per_m2": 0.87, "asymmetry": {"from": 0.64, "to": 0.74}, "contact_hyperfine_field_T": null}}}, "ground_state": {"method": "r²SCAN+U", "program": "dft", "energy_above_hull_meV_per_atom": 0, "magnetic_order": "antiferromagnetic"}, "notes_on_the_results": {"notes": ["At Sn the calculation gives a contact hyperfine field of size 10.0 T.", "By Löwdin's projections, Sn's valence shell holds 0.75 s and 1.52 p electrons, of which the p orbital along the axis of Vzz holds 0.50 electrons, and the two across it 0.51 each on average. These counts move charge from anions to cations, so they compare only between sites with like neighbours, and to about 0.03 electron. In our tests an imbalance of under 0.2 electron followed the gradient poorly. In a few test crystals an s electron was worth about +3.6 mm/s of shift, and a p electron −0.4."]}, "run_times": {"this_property": ["r²SCAN single point, 3 runs (40 atoms, spin-polarised): from 2.2 min (16 k-points) to 5.1 min (80 k-points) on 16 vCPUs (Intel Xeon), summing to 11 min.", "r²SCAN single point with electric field gradients (40 atoms, 80 k-points, spin-polarised): 4.6 min on 16 vCPUs (Intel Xeon).", "Together these used 4.2 vCPU-hours."]}}